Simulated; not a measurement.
{"kind": "the pinning of a ferroelectric domain wall by a point defect", "material": "Hf₀.₅Zr₀.₅O₂ (ordered, in planes that alternate along c)", "phase": "the polar orthorhombic phase (Pca2₁), with its long axis a, its polar and spacer layers of oxygen stacked along b, and its polar axis c. Its non-polar parent is taken as the cubic fluorite", "condition": "on its own relaxed lattice", "wall": "180° wall on (100), with the tetragonal pattern kept and the polar layers in register", "domains": "B is A under the operation (−a,b,−c) about a cation's site of the cubic fluorite. The tetragonal pattern is the oxygen columns' alternating shift along a.", "route": "As the wall moves, each oxygen stays within its own tetrahedron of cations.", "defect": "N in place of O, with a charge of −1", "site": "at (0.25, 0.75, 0.25) of the non-polar parent's cell. The oxygen's site has 3 cation neighbours in A and 3 in B", "method": "Plane-wave PAW DFT at 0 K, with no applied field and no zero-point energy, in our DFT code, whose builds are named with the runs below. The main method is r²SCAN+rVV10, on whose forces the structures were relaxed. The periodic cell has 192 sites and two walls, and is 42 Å long. Its vectors are held at the clean cell's, midway through a step. The defect repeats every 7.1 Å along the wall, one to 51 Å², and every energy is for that area. A uniform background balances its charge, with no correction. Its images make a charged sheet, whose field can attract a wall that is more polarisable than a domain. One wall was put at 6 places, 2.6 Å apart. At each, the defect began on its own site, wherever the switching had carried that, and its diffusion wasn't searched. Deep in a domain the defect lies 10.5 Å or more from either wall. Each time DFT relaxed it, the learned potential PET-MAD then relaxed 11 shaken copies, and DFT tried the lowest other forms that it found, and those from the wall's other places, if any. PET-MAD also relaxed up to 12 starts each time with one nearby oxygen moved by about 1 Å. DFT tried up to three low forms from those, and any like forms from the other places, short of a hop, which lowered none of the structures. Switching carries the defect along, and a wall that leaves it behind wasn't calculated. A wall's stated distance leaves out any slide or lean of under a fifth of a step. At its lowest place, the host's moves and any empty site count from a clean cell whose wall lies only about there, which can shift them by 0.1 Å or more. A climbing elastic band joins each place to the next. It began on the clean wall's path, and on another too where PET-MAD found a lower one from other orders of the moving rows. The values in r²SCAN, PBEsol, LDA and HSE06 are single points on the main method's structures, stretched to each one's own lattice, which tend to agree better than separate relaxations would. Our DFT code's energies are on a shifted 2×2×1 k-mesh, at a cutoff of 540 eV (510 in HSE06). Its search for lower electronic states was on for each of those points, which were closed shells, without spin.", "numerical_checks": "For 55 cases in AlN, GaN and ZnO, a cell of 1.5 or 2 times the area, with longer columns, changed 54 bindings by 0.012 eV on average (7% of their mean size, and 0.15 eV at most, though some under 0.04 eV rose by half or more), and one by 0.22 eV, or 46% (GaN's N vacancy with a charge of +3, which took another form in the wider cell). But the barrier through the defect, less the clean wall's, fell in 46 of the 47 that have one, on average by about 100% of its mean size, and in nine enough to change its sign. For three defects in PbTiO₃, at 2.25 times the area, those two changes were 27% and 87%. For six at HfO₂'s Pbca wall, at twice the area, they were 7% and 104%, and for a charged vacancy the second changed sign. At another of HfO₂'s (010) walls three bindings fell by 8 to 38%, most for a charged vacancy that had held the wall partway through a step. So barriers, and such bindings, hold only for the cell that is named. Other walls of fluorites, and the niobates, hadn't been compared so. In 16 cases VASP's bindings on the same structures differed by 4% on average. Three times as many shaken copies changed none of 15 defects in AlN, HfO₂ and PbTiO₃ by over 1 meV, but shakes can miss a lower form altogether. Only fluorites can have had such starts, and the method says if they did. ", "series": ["The 180° wall on (100), with the tetragonal pattern kept and the polar layers in register, moving so that each oxygen stays within its own tetrahedron of cations, in Hf₀.₅Zr₀.₅O₂ (ordered, in planes that alternate along c), on its own relaxed lattice, with a defect at (0.25, 0.75, 0.25) of the non-polar parent's cell, in a supercell of 192 sites, changing the defect", "The 180° wall on (100), with the tetragonal pattern kept and the polar layers in register, moving so that each oxygen stays within its own tetrahedron of cations, with N in place of O, with a charge of −1, at (0.25, 0.75, 0.25) of the non-polar parent's cell, in a supercell of 192 sites, changing the crystal"], "lab_check": "No measured wall energy, barrier or binding energy was found for HfO₂ or ZrO₂, so these values are unchecked. Of the first twelve 180° walls calculated in Hf₀.₅Zr₀.₅O₂, the main method's lowest is the one that is locally Pbca, which is the one that has been imaged (PMC8814215). That is a weak test, since earlier calculations agree. A preprint's line scans find more La at two of HfO₂'s walls than in the domains (arXiv:2603.15041), and our mark, set beforehand, was that La paired with a vacancy binds by over 0.05 eV at more than half of the walls. It does so at four of the six that were calculated, one of them by only 0.07 eV, and the other two give no binding, since the vacancy hops. That too is weak, as it tests only a sign, and our rule for telling a hop was settled after those runs.", "doubts": ["A free wall's step shifts one domain by 0.6 Å against the other. The fixed cell hinders that, which favours places midway through a step.", "Some of these results are doubtful; see the notes after them."], "frame": "The wall lies in the xy plane, with the domain A above it and B below, and a step moves it upwards, so that B grows. From the non-polar parent, A's cations are shifted against its anions towards +x, and B's towards −x, and at a 90° wall both towards +z as well. A row is a line of atoms along x.", "meanings": "The binding energy is how far the lowest of the wall's places lies below the defect deep in the domain that it prefers. It's about zero or negative for a defect that repels the wall. It's counted from the named site, and another may be far lower even in a domain. The highest climb is the largest rise from any place to a later one as the wall passes, where steps beyond those calculated are taken to have the clean barrier.", "binding_energy_eV": {"r²SCAN+rVV10": -0.056, "r²SCAN": -0.056, "PBEsol": -0.041, "LDA": -0.034, "HSE06": -0.035}, "energy_deep_in_B_less_that_deep_in_A_eV": {"r²SCAN+rVV10": -0.04, "r²SCAN": -0.037, "PBEsol": -0.031, "LDA": -0.027, "HSE06": -0.035}, "clean_wall's_barrier_eV": {"r²SCAN+rVV10": 0.281, "r²SCAN": 0.292, "PBEsol": 0.294, "LDA": 0.293, "HSE06": 0.297}, "barrier_of_the_step_through_the_defect_upwards_and_downwards_eV": {"r²SCAN+rVV10": [0.339, 0.22], "r²SCAN": [0.333, 0.226], "PBEsol": [0.341, 0.227], "LDA": [0.358, 0.225], "HSE06": [0.323, 0.21]}, "highest_climb_to_pass_the_defect_upwards_and_downwards_eV": {"r²SCAN+rVV10": [0.364, 0.404], "r²SCAN": [0.365, 0.402], "PBEsol": [0.36, 0.391], "LDA": [0.372, 0.399], "HSE06": [0.351, 0.386]}, "agreement": "The methods agree on the sign of the defect's binding energy to the wall, and span 39% of the largest value. The methods agree on the sign of the barrier of the step through the defect, as the mean of its two directions, less the clean wall's, and span 97% of the largest value. The methods agree on the sign of the highest climb to pass the defect, in the harder direction, less the clean wall's barrier, and span 28% of the largest value.", "as_the_wall_passes": {"states": ["defect deep in A", "wall 5.3 Å below the defect", "top of band 1", "wall 2.6 Å below the defect", "top of band 2", "wall 0.0 Å below the defect", "top of band 3", "wall 2.6 Å above the defect", "top of band 4", "wall 5.2 Å above the defect", "top of band 5", "wall 7.9 Å above the defect", "defect deep in B"], "energies_eV": {"r²SCAN+rVV10": [0.0, 0.039, 0.288, 0.047, 0.235, 0.025, 0.364, 0.144, 0.356, 0.043, 0.306, 0.016, -0.04], "r²SCAN": [0.0, 0.039, 0.299, 0.051, 0.245, 0.03, 0.363, 0.138, 0.365, 0.042, 0.321, 0.02, -0.037], "PBEsol": [0.0, 0.032, 0.293, 0.039, 0.233, 0.01, 0.352, 0.124, 0.36, 0.038, 0.319, 0.017, -0.031], "LDA": [0.0, 0.031, 0.288, 0.035, 0.231, 0.006, 0.364, 0.139, 0.372, 0.047, 0.323, 0.02, -0.027], "HSE06": [0.0, 0.029, 0.283, 0.033, 0.207, 0.0, 0.323, 0.113, 0.351, 0.03, 0.314, 0.014, -0.035]}}, "in_r²SCAN+rVV10": {"clean_wall_energy_mJ_per_m2": 250, "single_domain": {"lattice_Å": {"a": 5.251, "b": 5.039, "c": 5.063}, "change_of_polarisation_as_the_wall_passes_by_Berry_phases_µC_per_cm2": 107.8}, "deep_in_A": {"N in place of O": {"distances_to_the_nearest_counter_ions_Å": [2.01, 2.06, 2.07, 3.19], "Bader_charge": -1.69}, "furthest_move_of_a_host_atom": "Zr, by 0.09 Å"}, "deep_in_B": {"N in place of O": {"distances_to_the_nearest_counter_ions_Å": [2.0, 2.05, 2.09, 3.29], "Bader_charge": -1.66}, "furthest_move_of_a_host_atom": "O, by 0.08 Å"}, "at_the_lowest_of_the_wall's_places": {"N in place of O": {"distances_to_the_nearest_counter_ions_Å": [2.0, 2.05, 2.09, 3.27], "Bader_charge": -1.66}, "furthest_move_of_a_host_atom": "O, by 0.08 Å"}}, "from_the_last_filled_level_to_the_first_empty_one_on_the_k-mesh_deep_in_A_deep_in_B_and_at_the_lowest_place_eV": {"about": "The charged sheet bends the bands across this cell, which can narrow these by 1 eV or more, and in a squat cell its images can widen them. So they're neither the crystal's gap nor a lone defect's level.", "r²SCAN+rVV10": [2.83, 2.92, 2.83], "HSE06": [3.68, 3.78, 3.69], "with_the_walls_and_no_defect": {"r²SCAN+rVV10": 4.38, "HSE06": 5.51}}, "structure_in_r²SCAN+rVV10": {"about": "The atoms within 3.9 Å of the defect at the lowest of the wall's places, in Å from it.", "atoms": ["N 0.000 0.000 0.000", "Zr 0.700 -1.680 0.824", "Zr 0.683 0.930 -1.698", "Hf -1.790 0.954 0.506", "O -0.571 2.413 -0.715", "O -0.022 -0.724 2.665", "O -0.011 -0.765 -2.667", "O -0.577 1.977 1.931", "O -2.558 -0.044 -1.237", "O 2.593 -0.015 -1.247", "O -0.574 -2.725 -0.741", "O 2.563 -0.702 1.427", "O -2.560 -0.684 1.447", "O 1.988 2.360 -0.525", "Hf -1.826 -1.731 -2.094", "O 1.982 -2.697 -0.554", "Hf 3.228 0.986 0.523", "Zr 0.691 3.325 0.856", "O 1.974 1.970 2.125", "O -0.586 -3.068 1.908", "Zr 0.688 0.976 3.472", "O -0.585 1.922 -3.342"]}, "notes_on_the_results": {"doubts": ["The clean barrier in this cell is 11% below that of the same wall in its narrowest cell, for equal areas."]}, "run_times": ["r²SCAN+rVV10 relaxation of the unit cell in our DFT code, with starts or steps proposed by the learned potential PET-MAD, and its Berry phases (12 atoms): 55 s on 8 vCPUs (AMD EPYC).", "r²SCAN+rVV10 relaxations and elastic bands of a clean wall in our DFT code, with starts or steps proposed by the learned potential PET-MAD and a rough term for long-range fields (96 atoms): 2,003 s on 16 vCPUs (AMD EPYC).", "r²SCAN+rVV10 single points in our DFT code, with a search for lower electronic states, 3 runs (96 to 192 atoms): 882 to 2,742 s each on 16 vCPUs (AMD EPYC, Intel Xeon).", "r²SCAN+rVV10 relaxations and elastic bands of the clean wall in the defect's cell, in our DFT code, with starts or steps proposed by the learned potential PET-MAD (192 atoms): 2,505 s on 32 vCPUs (AMD EPYC).", "r²SCAN+rVV10 relaxations of the defect with the wall at one place, in our DFT code, with starts or steps proposed by the learned potential PET-MAD, 8 runs (192 atoms): 344 to 552 s each on 16 vCPUs (AMD EPYC, Intel Xeon).", "r²SCAN+rVV10 relaxations in our DFT code, where the defect's forms at the wall's places differed, from each other's: 7 s on 16 vCPUs (AMD EPYC).", "a search by the learned potential PET-MAD for forms of the defect with one anion moved far, and r²SCAN+rVV10 relaxations in our DFT code of any low ones, 8 runs: 102 to 193 s each on 16 vCPUs (AMD EPYC, Intel Xeon).", "r²SCAN+rVV10 elastic bands of one step of the wall, in our DFT code, with starts or steps proposed by the learned potential PET-MAD, 5 runs (192 atoms): 1,417 to 4,801 s each on 16 vCPUs (AMD EPYC, Intel Xeon).", "r²SCAN relaxation of the unit cell in our DFT code, with starts or steps proposed by the learned potential PET-MAD, and its Berry phases (12 atoms): 61 s on 8 vCPUs (AMD EPYC).", "r²SCAN single points in our DFT code, with a search for lower electronic states, 2 runs (192 atoms): 1,176 to 2,684 s each on 16 vCPUs (AMD EPYC, Intel Xeon).", "PBEsol relaxation of the unit cell in our DFT code, with starts or steps proposed by the learned potential PET-MAD, and its Berry phases (12 atoms): 62 s on 8 vCPUs (AMD EPYC).", "PBEsol single points in our DFT code, with a search for lower electronic states, 2 runs (192 atoms): 437 to 701 s each on 16 vCPUs (Intel Xeon).", "LDA relaxation of the unit cell in our DFT code, with starts or steps proposed by the learned potential PET-MAD, and its Berry phases (12 atoms): 55 s on 8 vCPUs (AMD EPYC).", "LDA single points in our DFT code, with a search for lower electronic states, 2 runs (192 atoms): 300 to 840 s each on 16 vCPUs (AMD EPYC, Intel Xeon).", "HSE06 relaxation of the unit cell in our DFT code, with starts or steps proposed by the learned potential PET-MAD (12 atoms): 60 s on 8 vCPUs (AMD EPYC).", "HSE06 single points in our DFT code, with a search for lower electronic states (192 atoms): 170 s on one H100.", "HSE06 single points in our DFT code, with a search for lower electronic states (192 atoms): 12,127 s on 32 vCPUs (Intel Xeon)."]}